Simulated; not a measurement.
{"formula": "CaCuAs", "space_group": "P6_3/mmc", "property": "elastic stiffness", "method": {"name": "r²SCAN, from the stresses under strains of about 1% with the atoms relaxed, at 0 K", "program": "dft", "known_error": "In our tests of r²SCAN on semiconductors and insulators without moments, the bulk modulus was typically 6% from the measured one (167 crystals), and the shear modulus 4%, mostly too high (57)."}, "notes": ["The constants are the independent ones, in Voigt's notation, with x along a and y in the plane of a and b.", "The first three moduli are a polycrystal's, as Hill's means of Reuss's and Voigt's bounds, and they give the sound speeds and the Debye temperature. The hydrostatic bulk modulus is a single crystal's, in the limit of zero pressure. The minimum conductivity is Cahill's estimate of what vibrations alone would carry in the same solid fully disordered, at high temperature, and isn't the crystal's.", "An elastically stable crystal can still have unstable vibrations."], "caution": "The crystal's structure or ground state is in some doubt; see the notes after the results.", "structure": {"cell": {"a": 4.158, "c": 7.945}, "sites": [["Ca", "2a", 0, 0, 0], ["Cu", "2c", "1/3", "2/3", 0.25], ["As", "2d", "1/3", "2/3", 0.75]], "relaxed_in": "r²SCAN", "starting_structure": "a calculated one from the Materials Project"}, "values": {"bulk_modulus_GPa": 70.8, "shear_modulus_GPa": 49.6, "young_modulus_GPa": 121, "poisson_ratio": 0.22, "elastically_stable": true, "elastic_constants_GPa": {"C11": 180, "C12": 49.3, "C13": 30.6, "C33": 93.8, "C44": 39.0}, "density_g_per_cm3": 4.98, "hydrostatic_bulk_modulus_GPa": 66.7, "bulk_modulus_bounds_GPa": [66.7, 74.9], "shear_modulus_bounds_GPa": [47.6, 51.5], "universal_anisotropy_index": 0.53, "bulk_over_shear_modulus": 1.43, "young_moduli_along_x_y_z_GPa": [161, 161, 85.6], "linear_compressibilities_along_x_y_z_per_TPa": [3.22, 3.22, 8.56], "longitudinal_sound_speed_km_per_s": 5.24, "transverse_sound_speed_km_per_s": 3.15, "mean_sound_speed_km_per_s": 3.49, "debye_temperature_K": 384, "minimum_lattice_thermal_conductivity_W_per_m_K": 0.88}, "ground_state": {"method": "r²SCAN", "program": "dft", "energy_above_hull_meV_per_atom": 0, "magnetic_order": "none"}, "notes_on_the_results": {"notes": ["The remaining notes are on the crystal's structure and ground state.", "In r²SCAN, a gap as narrow as this crystal's is often half the real one, or less."]}, "run_times": {"this_property": ["r²SCAN relaxation in a fixed cell for the elastic constants, 4 runs (6 atoms, 2,304 k-points): from 8 s (1 step) to 72 s (3 steps) on 16 vCPUs (AMD EPYC), summing to 2.7 min."]}}